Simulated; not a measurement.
{"formula": "Mg2IrPt9", "space_group": "P4/mmm", "property": "Bader charges", "method": {"name": "r²SCAN, with Bader's analysis of the density", "program": "our DFT code", "known_error": "In our tests on over 100 crystals, our DFT code's and VASP's mean charges of an element differed by 0.01 e in the median, and by about 0.3 e at most, in perchlorates, where our DFT code's match a calculation with all the electrons."}, "notes": ["Sites are numbered by element in the order of the structure's list, and are given only where an element's atoms differ by 0.05 e or more.", "A Bader charge is not an oxidation state: in a salt it's usually smaller, and in an alloy it also counts how the atoms share the space.", "Our own script averages the atoms' charges, and gives any maximum of the density on a bond between two like atoms of a non-metal or metalloid to those atoms.", "Electrons between the atoms, as in an electride, count as an atom's unless the density has a maximum there.", "The values leave out spin–orbit coupling.", "The remaining notes are on the crystal's structure and ground state.", "The magnetic orders were compared without spin–orbit coupling, which is strong on Ir, and can change which is lowest.", "r²SCAN can give a metal moments that are too large, or that the real one lacks, and can choose the wrong order."], "caution": "The crystal's structure or ground state is in some doubt; see the notes after the results.", "structure": {"cell": {"a": 3.916, "c": 11.835}, "sites": [["Mg", "2g", 0, 0, 0.3358], ["Ir", "1a", 0, 0, 0], ["Pt", "1c", 0.5, 0.5, 0], ["Pt", "2e", 0, 0.5, 0.5], ["Pt", "2h", 0.5, 0.5, 0.334], ["Pt", "4i", 0, 0.5, 0.166]], "relaxed_in": "r²SCAN", "starting_structure": "a calculated one from the Alexandria database"}, "values": {"mean_charges_e": {"Mg": 1.66, "Ir": 0.19, "Pt": -0.39}, "charges_of_unlike_sites_e": {"Pt1": -0.09, "Pt2": -0.54, "Pt3": -0.54, "Pt4": -0.31}, "mean_basin_volumes_Å3": {"Mg": 4.9, "Ir": 14.9, "Pt": 17.4}}, "ground_state": {"method": "r²SCAN", "program": "our DFT code", "energy_above_hull_meV_per_atom": 46, "magnetic_order": "ferromagnetic", "kind_of_order_is_decided_in_this_method": false}, "notes_on_the_results": {"notes": ["The remaining notes are on the crystal's structure and ground state.", "The magnetic order is undecided, since the lowest states are too close to rank with confidence."]}, "run_times": {"this_property": ["Our DFT code, r²SCAN single point with Bader charges (12 atoms, 648 k-points, spin-polarised): 46 s on 16 vCPUs (Intel Xeon)."]}}